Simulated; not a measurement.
{"formula": "Zr2TiAl", "space_group": "Fm-3m", "property": "Bader charges", "method": {"name": "r²SCAN, with Bader's analysis of the density", "program": "our DFT code", "known_error": "In our tests on over 100 crystals, our DFT code's and VASP's mean charges of an element differed by 0.01 e in the median, and by about 0.3 e at most, in perchlorates, where our DFT code's match a calculation with all the electrons."}, "notes": ["A Bader charge is not an oxidation state: in a salt it's usually smaller, and in an alloy it also counts how the atoms share the space.", "Our own script averages the atoms' charges, and gives any maximum of the density on a bond between two like atoms of a non-metal or metalloid to those atoms.", "Electrons between the atoms, as in an electride, count as an atom's unless the density has a maximum there.", "The remaining notes are on the crystal's structure and ground state.", "A real form can lie above another if it is made at high pressure or temperature. DFT can also misrank two forms, as r²SCAN puts rutile above anatase, and hcp Co above bcc.", "r²SCAN can give a metal moments that are too large, or that the real one lacks, and can choose the wrong order."], "caution": "The crystal's structure or ground state is in some doubt; see the notes after the results.", "structure": {"cell": {"a": 6.855}, "sites": [["Zr", "8c", 0.25, 0.25, 0.25], ["Ti", "4a", 0, 0, 0], ["Al", "4b", 0.5, 0.5, 0.5]], "relaxed_in": "r²SCAN", "starting_structure": "a calculated one from the Materials Project"}, "values": {"mean_charges_e": {"Zr": 0.6, "Ti": 0.15, "Al": -1.36}, "mean_basin_volumes_Å3": {"Zr": 19.5, "Ti": 17.2, "Al": 24.3}}, "ground_state": {"method": "r²SCAN", "program": "our DFT code", "energy_above_hull_meV_per_atom": 69, "magnetic_order": "ferromagnetic"}, "notes_on_the_results": {"notes": ["The remaining notes are on the crystal's structure and ground state.", "Another structure of this formula, one from Alexandria in space group P4/mmm, lies 39 meV per atom below the crystal."]}, "run_times": {"this_property": ["Our DFT code, r²SCAN single point with Bader charges (4 atoms, 14×14×14 k-mesh, spin-polarised): 23 s on 4 vCPUs (AMD EPYC)."]}}